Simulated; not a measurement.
{"formula": "Sr2InTaO6", "space_group": "C2/m", "property": "point defect", "of": {"defect": "Li on Sr's site"}, "method": {"name": "HSE06 supercell at one k-point, with the atoms held where r²SCAN left them after a search in PBEsol, and corrected for its size", "program": "VASP 6.6.1, with our DFT code for the band gap and the permittivities, and pydefect 0.10.1 for the correction", "known_error": "Only two deep acceptors' levels were checked, which were 0.06 and 0.13 eV deeper than measured; it binds localised holes less deeply than our study in r²SCAN, by up to 2 eV in the widest gaps."}, "notes": ["Charges from +3 to −1 were calculated, in a supercell of 60 atoms whose images lie 9.9 Å apart. There, at one mean-value k-point, away from Γ, VASP relaxed 15 defect structures with PBEsol, and then, with r²SCAN, the best at each charge that the defect held. A relaxation stops, often at its first step in the second functional, once it is predicted to gain under 4 meV more in the first or 8 meV in the second, and that gain is counted. One that runs out of steps may have up to 50 meV left. The size correction (after Kumagai and Oba) uses a static permittivity of 18 to 32 by axis.", "This Li has no valence electron left to give once the defect's charge is −1, so at +1 the further holes are on the host's atoms. Only the nearest neighbours are listed, so longer bonds may be left out.", "In such a compound of Ta, HSE06's gap may be too wide as well as too narrow, and the levels' depths err with it.", "The remaining notes are on the crystal's structure and ground state.", "In a wide-gap oxide of Ti, V, Nb, Ta, Mo or W, the gap in r²SCAN is typically 0 to 15% below the measured edge of absorption, by our tests."], "caution": "Some of these results are doubtful; see the notes after them.", "values": {"host_band_gap_eV": 5.72, "stable_charges": null, "transition_levels": [{"charges": "+2/+1", "above_valence_band_eV": null, "below_conduction_band_eV": null}, {"charges": "+1/-1", "above_valence_band_eV": null, "below_conduction_band_eV": null}]}, "structure": {"cell": {"a": 9.923, "b": 5.746, "c": 5.785, "beta": 125.39}, "sites": [["Sr", "4i", 0.2495, 0, 0.7412], ["In", "2a", 0, 0, 0], ["Ta", "2d", 0, 0.5, 0.5], ["O", "4i", 0.261, 0, 0.1848], ["O", "8j", 0.0415, 0.2585, 0.3029]], "relaxed_in": "r²SCAN", "starting_structure": "a calculated one from the Materials Project"}, "ground_state": {"method": "r²SCAN", "program": "our DFT code", "energy_above_hull_meV_per_atom": 0, "magnetic_order": "none"}, "notes_on_the_results": {"notes": ["VASP then ran HSE06 on four of the defect's structures and on the perfect cell, with the atoms held. Those are the states that were stable in r²SCAN or might become so, and the hybrid hasn't tested any other charge. The valence-band top is the perfect cell's highest level, moved by r²SCAN's step from its k-point to the true top, and the gap of 5.7 eV is HSE06's by our DFT code. These values leave out spin–orbit coupling, which narrows the ground state's gap by 0.02 eV.", "The study in r²SCAN has these doubts. The closed shell at a charge of +1 came out unstable beside a stable open one, from whose structure it wasn't started. So a lower form or spin of it may have been missed, and its energy and levels aren't settled. By this method a hole also traps itself in the perfect crystal, by 0.60 eV, so no more than the rest of its depth binds it to the defect. The hybrid ran only on its structures, so a level beside a charge of +1 isn't settled here either.", "As the Fermi level rises through the gap, the defect's charge seems to go from +2 to +1, then −1. (+2/+1) isn't settled, and came out 0.60 eV above the valence-band top and 5.12 eV below the conduction-band bottom. (+1/−1) isn't settled, and came out 0.82 eV above the valence-band top and 4.90 eV below the conduction-band bottom. It takes more than one electron at once, but there the charge 0 lies 0.05 eV higher, so near that a negative U isn't shown.", "Counting from the valence-band top, the study from r²SCAN's energies, in the same gap, has (+2/0) unsettled at 0.55 eV; (0/−1) at 1.06 eV. That study's energy at a charge of 0 isn't plain r²SCAN's, whose self-interaction tends to spread a carrier. The trapped hole's energy is taken from its orbital, as calculated in the same structure without that carrier. Not all of that study's levels are settled.", "At a charge of −1, it has 5 O at 2.09 to 2.50 Å, where Sr had 7 O at 2.50 to 2.92 Å (of which 3 O are now 3.28 to 3.39 Å away), and lies 0.8 Å off the site. At a charge of +1, it has 5 O at 2.07 to 3.01 Å, where Sr had 7 O at 2.50 to 2.92 Å (of which 2 O are now 3.17 to 3.42 Å away), and lies 0.6 Å off the site, and one O atom has moved 1.4 Å off its site, and two O have formed a bond of 1.51 Å. At a charge of +2, with one unpaired electron and 90% of the atoms' spin on two O, it has 5 O at 2.06 to 3.04 Å, where Sr had 7 O at 2.50 to 2.92 Å (of which 2 O are now 3.03 to 3.49 Å away), and lies 0.8 Å off the site, and one O atom has moved 1.5 Å off its site, and two O have formed a bond of 1.39 Å.", "At a charge of +2, HSE06 leaves a force of 2.0 eV/Å, net of any in the perfect cell, on an atom, so that state might gain up to some tenths of an eV by relaxing. With self-interaction taken out, the study in r²SCAN traps a hole 1.06 eV from the valence-band top, at a charge of 0. Methods can differ by half an eV or more on such a carrier, even on one structure.", "Another form of this crystal is 4 meV per atom lower, so this one may be unstable to a distortion that this supercell can't hold."]}, "run_times": {"this_property": ["Our DFT code, r²SCAN single point (10 atoms, 4×4×4 k-mesh): 10 s on 4 vCPUs (AMD EPYC).", "Our DFT code, HSE06 single point with band energies (10 atoms, 48 k-points, bands at 4 k-points): 37 s on 16 vCPUs (AMD EPYC).", "Our DFT code, r²SCAN single point with band energies (10 atoms, 5×5×5 k-mesh, bands at 4 k-points): 11 s on 4 vCPUs (AMD EPYC).", "Our DFT code, r²SCAN DFPT Γ-point phonons, permittivity and Born charges with their ground state (10 atoms, 4×4×4 k-mesh, further k-points of its own for the field's response): 16 s on 16 vCPUs (AMD EPYC).", "pydefect, finite-size charge corrections, 29 runs: 2 to 5 s each on 4 vCPUs, summing to 83 s.", "Its runs, timed or not, include those on the perfect crystal, and the semilocal search for the defect's structures."]}}